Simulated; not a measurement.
{"formula": "MgSeO4·H2O", "space_group": "C2/c", "property": "band gap", "method": {"name": "HSE06, without phonons or spin–orbit coupling, but for the values that name the coupling", "program": "dft"}, "structure": {"cell": {"a": 6.954, "b": 8.146, "c": 7.629, "beta": 116.55}, "sites": [["Mg", "4c", 0.25, 0.25, 0], ["H", "8f", 0.0807, 0.0514, 0.7026], ["Se", "4e", 0, 0.4162, 0.25], ["O", "4e", 0, 0.8759, 0.25], ["O", "8f", 0.0176, 0.3029, 0.0815], ["O", "8f", 0.2165, 0.4669, 0.8496]], "relaxed_in": "r²SCAN", "starting_structure": "a calculated one from the Materials Project"}, "values": {"band_gap_eV": 5.88, "gap_type": "direct", "valence_top_at": "Γ", "conduction_bottom_at": "Γ", "least_direct_gap_eV": 5.88, "band_gap_with_spin_orbit_eV": 5.88}, "ground_state": {"method": "r²SCAN", "program": "dft", "energy_above_hull_meV_per_atom": 0, "band_gap_eV": 4.56, "magnetic_order": "none"}, "notes_on_the_results": {"notes": ["Spin–orbit coupling doesn't change the gap in r²SCAN on this structure, and so is taken not to change HSE06's."], "on_the_method": {"known_error": "In our tests on crystals other than halides to which it gave 4 to 6 eV, HSE06 missed 14 measured band gaps by 0.4 eV on average, nearly always too narrow, and 28 edges of absorption by as much, either way."}}, "run_times": {"this_property": ["HSE06 single point with band energies (18 atoms, 30 k-points, bands at 4 k-points): 18 s on 16 vCPUs (AMD EPYC).", "r²SCAN+SOC single point with band energies (18 atoms, 48 k-points, with a search for the band edges over many further k-points): 14 s on 16 vCPUs (AMD EPYC).", "Together these used 8.5 vCPU-minutes.", "Of these, the runs added for a study of the band edges with spin–orbit coupling (methods run: r²SCAN+SOC) used 3.7 vCPU-minutes.", "A calculation may also rest on runs that weren't added for it."]}}